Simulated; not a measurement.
{"material": "A stack of MoSe₂, MoSe₂ and WSe₂, from the bottom, stacked as AbA BaB AcA", "series": ["A stack of MoSe₂, MoSe₂ and WSe₂, from the bottom: the stacking changes"], "method": "Plane-wave PAW DFT in VASP, with static nuclei and a dipole correction, for a free-standing stack. It's relaxed in r²SCAN+rVV10 at 380 eV and 12×12 k-points, and again in each of rev-vdW-DF2, optB86b-vdW and LDA, on that method's own lattice. The layers are strained to one lattice, at which their tensions cancel, so there is no moiré. HSE06-D3(BJ) gives single points on the r²SCAN+rVV10 structures, at 350 eV and 9×9 k-points. Levels are generalised Kohn–Sham ones, on the mesh and the lines of symmetry, or for HSE06 on its mesh and at the main method's edges and valleys. Spin–orbit coupling is left out unless it's named, and starts with spin were tried in r²SCAN+rVV10. Each layer's type of structure is assumed, and it may never have been made in that form. The stacking is chosen, and keeps its threefold symmetry. It needn't be the lowest. The FFT grids are set by hand, so that compared runs share them, and VASP warns wherever one is under its accurate size.", "definitions": "A stacking's letters are its planes' sites from the bottom, with capitals for the anions and a space between layers. Two layers are parallel if the sites run the same way from the first plane of each to its second. The binding energy is against the layers alone on the same lattice, per area of one interface, and a spacing is between the facing planes of atoms. The potential's step is the electrostatic potential in the vacuum above less that below, and so is positive where the dipole points up. An electron's vacuum level is that much higher below than above. The polarisation is the dipole per area, which is ε₀ times the step. The moved electrons are those that cross the middle of a gap as the layers are put together.", "known_errors": ["Against measurements, r²SCAN+rVV10's mean absolute error, as a share of their mean, is 16% for the steps of BN's and four dichalcogenides' parallel stacks of 2 to 6 layers (chiefly Wang et al., arXiv:2108.07659, and Cao et al., arXiv:2407.20303; 14 values, mostly too low; 18% in changes between like cases, with 13 of 16 the right way; mark met); 0.3% for hexagonal layers' lattice constants, against their bulk crystals' (11 values, mostly too high; 2.2% in changes between like cases, with 53 of 53 the right way; mark met); 1.6% for the distances between layers' middles, against their bulk crystals' (13 values, mostly too high; 3.4% in changes between like cases, with 67 of 67 the right way; mark met). The marks are our own, and were set beforehand.", "r²SCAN+rVV10's steps are 10% off measured ones in bilayers and 20% in thicker stacks, for BN and dichalcogenides. It puts MoS₂'s above those of WS₂, MoSe₂ and WSe₂, where the one study of all four puts it lowest.", "The LDA has no long-range dispersion. Its binding energies in an early sample of bilayers differ from r²SCAN+rVV10's by 34% (144 cases, mostly below, and 50% at worst).", "Band edges and gaps weren't checked against measurements. These methods' gaps, HSE06's included, are usually under a free layer's quasiparticle gap."], "layers": [{"layer": "MoSe₂", "structure": "trigonal prismatic (H)", "r²SCAN+rVV10": {"own_lattice_constant_A": 3.302, "strain_percent": 0.01, "size_of_its_own_step_V": 0.0}}, {"layer": "WSe₂", "structure": "trigonal prismatic (H)", "r²SCAN+rVV10": {"own_lattice_constant_A": 3.303, "strain_percent": -0.02, "size_of_its_own_step_V": 0.0}}], "each_layer_against_the_one_below": ["antiparallel", "parallel"], "lattice_constant_A": {"r²SCAN+rVV10": 3.303, "rev-vdW-DF2": 3.296, "optB86b-vdW": 3.293, "LDA": 3.247}, "binding_energy_meV_per_A2": {"r²SCAN+rVV10": 21.78, "LDA": 13.16}, "spacings_from_the_bottom_A": {"r²SCAN+rVV10": [3.254, 3.271], "rev-vdW-DF2": [3.163, 3.174], "optB86b-vdW": [3.172, 3.186], "LDA": [3.049, 3.071]}, "potential's_step_mV": {"r²SCAN+rVV10": -12.7, "rev-vdW-DF2": -12.9, "optB86b-vdW": -10.8, "LDA": -21.8, "HSE06-D3(BJ)": -17.4}, "methods_agree_on_its_sign": "yes", "polarisation_pC_per_m": {"r²SCAN+rVV10": -0.112, "rev-vdW-DF2": -0.114, "optB86b-vdW": -0.096, "LDA": -0.193, "HSE06-D3(BJ)": -0.154}, "electrons_moved_up_across_each_gap_1e12_per_cm2": {"r²SCAN+rVV10": [-0.1, 0.46]}, "gap_eV": {"r²SCAN+rVV10": 1.188, "rev-vdW-DF2": 1.007, "rev-vdW-DF2 with spin–orbit coupling": 0.835, "optB86b-vdW": 1.032, "LDA": 0.935, "HSE06": 1.601}, "valence_and_conduction_edges_against_the_vacuum_above_eV": {"r²SCAN+rVV10": [-5.25, -4.063], "rev-vdW-DF2": [-5.25, -4.242], "rev-vdW-DF2 with spin–orbit coupling": [-5.083, -4.248], "optB86b-vdW": [-5.213, -4.181], "LDA": [-5.225, -4.29], "HSE06": [-5.445, -3.844]}, "their_places": {"r²SCAN+rVV10": ["Γ, with 10%, 50% and 39% on the layers from the bottom", "0.56 of the way from Γ to K, with 41%, 53% and 6% on the layers from the bottom"], "rev-vdW-DF2 with spin–orbit coupling": ["K, with 0%, 1% and 99% on the layers from the bottom", "0.56 of the way from Γ to K, with 35%, 54% and 10% on the layers from the bottom"], "HSE06": ["Γ, with 10%, 49% and 41% on the layers from the bottom", "0.56 of the way from Γ to K, with 41%, 53% and 6% on the layers from the bottom"]}, "r²SCAN+rVV10_structure": {"cell_A": [[2.8601, -1.6513, 0.0], [2.8601, 1.6513, 0.0], [0.0, 0.0, 31.0]], "fractional_positions": {"Se": "0.0000 0.0000 0.2339; 0.0000 0.0000 0.3411; 0.3333 0.3333 0.4460; 0.3333 0.3333 0.5532; 0.0000 0.0000 0.6587; 0.0000 0.0000 0.7663", "Mo": "0.3333 0.3333 0.2875; 0.0000 0.0000 0.4996", "W": "0.6667 0.6667 0.7125"}}, "run_times": ["r²SCAN+rVV10 relaxation in VASP, 8 runs (3 atoms): 31 to 112 s each on 8 vCPUs (AMD EPYC).", "r²SCAN+rVV10 relaxation in VASP, 5 runs (3 to 9 atoms): 89 to 397 s each on 16 vCPUs (AMD EPYC, Intel Xeon).", "r²SCAN+rVV10 single point and bands in VASP (9 atoms): 498 s on 16 vCPUs (AMD EPYC).", "rev-vdW-DF2 relaxation in VASP, 11 runs (3 to 9 atoms): 29 to 265 s each on 8 vCPUs (AMD EPYC, Intel Xeon).", "rev-vdW-DF2 single point and bands in VASP (9 atoms): 217 s on 16 vCPUs (AMD EPYC).", "rev-vdW-DF2 single point and bands with spin–orbit coupling in VASP (9 atoms): 511 s on 32 vCPUs (Intel Xeon).", "optB86b-vdW relaxation in VASP, 11 runs (3 to 9 atoms): 61 to 333 s each on 8 vCPUs (AMD EPYC, Intel Xeon).", "optB86b-vdW single point and bands in VASP (9 atoms): 168 s on 16 vCPUs (Intel Xeon).", "LDA relaxation in VASP, 11 runs (3 to 9 atoms): 29 to 194 s each on 8 vCPUs (AMD EPYC, Intel Xeon).", "LDA single point and bands in VASP (9 atoms): 213 s on 16 vCPUs (AMD EPYC).", "r²SCAN+rVV10 single points with spin in VASP (9 atoms): 805 s on 16 vCPUs (AMD EPYC).", "r²SCAN+rVV10 single points of the layers, together and alone, in VASP (9 atoms): 277 s on 16 vCPUs (Intel Xeon).", "HSE06-D3(BJ) single point in VASP (9 atoms): 3,490 s on 32 vCPUs (AMD EPYC)."]}